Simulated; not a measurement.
{"formula": "Cs2Pb2Ti2O7", "space_group": "P-3m1", "property": "refractive index and optical absorption", "method": {"name": "r²SCAN by independent particles, moved to HSE06's gap, without excitons, local fields, phonons or spin–orbit coupling", "program": "dft", "known_error": "In our tests on 54 crystals with direct gaps over 1.2 eV, it missed the refractive index measured below the gap by 3% on average, while Abbe numbers were about a quarter too high, and absorption near the edge was often only half the measured."}, "notes": ["If p, d or f levels of Pb form a band edge, spin–orbit coupling mixes them, which can shrink the spread between polarisations.", "The onsets share the error of HSE06's gap. In our tests on 35 oxides of early transition metals to which it gave over 4 eV, HSE06's gap was always wider than the measured one, mostly an edge of absorption, by 1.0 eV on average.", "The remaining notes are on the crystal's structure and ground state.", "In a wide-gap oxide of Ti, V, Nb, Ta, Mo or W, the gap in r²SCAN is typically 0 to 15% below the measured edge of absorption, by our tests.", "With spin–orbit coupling a gap in r²SCAN is usually too narrow, so it needn't be nearer the real one than the gap without."], "caution": "Some of these results are doubtful; see the notes after them.", "structure": {"cell": {"a": 6.086, "c": 8.642}, "sites": [["Cs", "2d", "1/3", "2/3", 0.4082], ["Pb", "2d", "1/3", "2/3", 0.8685], ["Ti", "2c", 0, 0, 0.2132], ["O", "1a", 0, 0, 0], ["O", "6i", 0.163, 0.837, 0.7208]], "relaxed_in": "r²SCAN", "starting_structure": "a guess, made by putting other elements into another crystal's structure, and relaxing or resizing it with learned potentials"}, "values": {"refractive_index_at_long_wavelengths": 1.92, "electronic_permittivity": 3.67, "refractive_index_at_589_nm": 1.97, "refractive_index_at_589_nm_by_polarisation": {"across c": 2.0, "along c": 1.9}, "birefringence_at_long_wavelengths": 0.084, "birefringence_at_589_nm": 0.099, "abbe_number": 24, "onset_of_direct_absorption_at_1_per_μm_eV": 4.7, "onset_above_band_gap_eV": 0.28, "onset_of_direct_absorption_at_10_per_μm_eV": 4.76, "direct_absorption_at_589_nm_per_μm": 0, "efficiency_of_an_ideal_solar_cell_0.5_μm_thick_by_direct_absorption_percent": 0.0}, "ground_state": {"method": "r²SCAN", "program": "dft", "energy_above_hull_meV_per_atom": 0, "magnetic_order": "none"}, "notes_on_the_results": {"notes": ["Every transition is moved up by 0.70 eV, which makes the least direct gap 4.70 eV, as in HSE06. The band gap in HSE06 is 4.42 eV, and without phonons nothing is absorbed between the two.", "The transition across r²SCAN's least direct gap, at Γ, is allowed: its Kane energy 2|p|²/m is 3.85 eV, as a mean over polarisations (5.8 across c and 0.00 along c). That is summed over the 2 transitions within about 0.03 eV of the lowest.", "Some polarisation reaches 1 per μm at 4.70 eV, and at 4.90 eV all of them do, a spread of 0.20 eV. By axis, it is first reached at 4.70 eV across c and 4.90 eV along c.", "Up to 12 eV, the mean ε₂, smoothed by 0.1 eV, has peaks of 4.2 at 5.0 eV, 6.0 at 7.3 eV and 3.4 at 9.5 eV.", "Spin–orbit coupling, which is left out, narrows the least direct gap by 0.35 eV, and may move the onsets by as much."]}, "run_times": {"this_property": ["HSE06 single point with band energies (13 atoms, 18 k-points, bands at 3 k-points): 14 s on 16 vCPUs (AMD EPYC).", "r²SCAN single point with independent-particle optics (13 atoms, 72 k-points, 119 bands, k·p interpolation between the k-points): 36 s on 4 vCPUs (AMD EPYC).", "r²SCAN single point with independent-particle optics (13 atoms, 72 k-points, 1 k-point for the optics, 38 empty bands): 14 s on 4 vCPUs (AMD EPYC).", "Together these used 7.1 vCPU-minutes."]}}